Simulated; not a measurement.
{"formula": "Ag3FeO4", "space_group": "I-42m", "property": "optical response and colour of a metal", "method": {"name": "r²SCAN+U (U = 2.5 eV on Fe)", "program": "dft", "known_error": "In our tests on 21 metals, its reflectance near 633 nm missed the measured one by 4 percentage points in the median, but by 19 to 28 in copper, TiN and AuAl₂, and in an earlier test by 38 in VN."}, "notes": ["The spectrum is that of independent particles, without local fields or spin–orbit coupling. The free electrons' damping isn't calculated, but taken as 0.1 eV. The transitions between bands are smeared by 0.1 eV, and their lifetimes, which would smooth peaks and dips, are left out.", "A reflectance is a flat surface's at normal incidence, and the colour is that of its mirror reflection in daylight. They and ε are means over polarisations. The film is free-standing and has that mean ε, and the sunlight is AM1.5G. The sphere is far smaller than the wavelength, and a value for a range is a mean over photon energy. The dip is the lowest clear local minimum from 390 to 750 nm, and its place is only rough.", "r²SCAN+U puts the filled d bands of Ag too high, so any transitions from them begin too low, in a true metal by some tenths of an eV. These are the figures of the magnetic order that is given, and can change much with that order. The plasma energy and colour can be far off if the moments are false.", "The lowest plasmon is taken as the first energy at which ε₁ rises through zero with an ε₂ under 2, or under 5 if that zero is sharp. The strongest peak of energy loss can lie far higher.", "The remaining notes are on the crystal's structure and ground state.", "r²SCAN+U can choose the wrong magnetic order, or give one to a crystal that really has none."], "caution": "The crystal's structure or ground state is in some doubt; see the notes after the results.", "structure": {"cell": {"a": 4.959, "c": 9.555}, "sites": [["Ag", "2a", 0, 0, 0], ["Ag", "4d", 0, 0.5, 0.25], ["Fe", "2b", 0, 0, 0.5], ["O", "8i", 0.2171, 0.2171, 0.3943]], "relaxed_in": "r²SCAN+U (U = 2.5 eV on Fe)", "starting_structure": "a calculated one from the Alexandria database"}, "values": {"unscreened_plasma_energy_of_free_electrons_eV": 1.93, "least_unscreened_plasma_energy_over_polarisations_eV": 1.83, "polarisation_of_plasmon_and_onset": "along c", "lowest_plasmon_eV": 1.78, "interband_onset_eV": null, "width_of_clear_window_above_plasmon_eV": 0.0, "reflectance_percent": {"450 nm": 15, "550 nm": 7, "633 nm": 4, "650 nm": 5}, "permittivity_at_633_nm": {"ε1": 1.1, "ε2": 0.86}, "dip_in_reflectance": {"wavelength_nm": 620, "reflectance_percent": 3}, "interband_ε2": {"0.5 eV": 37, "0.75 eV": 22, "1 eV": 7.3, "1.25 eV": 3.0, "1.5 eV": 1.6, "2 eV": 0.78, "3 eV": 2.9, "5 eV": 2.1}, "colour_CIELAB": {"L*": 32, "a*": -3, "b*": -22, "C*": 22}, "sunlight_absorbed_by_an_opaque_piece_percent": 61, "daylight_through_a_10_nm_film_percent": 89, "width_of_hyperbolic_range_eV": 0.0, "absorption_of_a_small_sphere_in_water_um2_per_um3": {"400 to 700 nm": 8.7, "700 to 1350 nm": 32}, "mean_interband_ε2_from_800_to_2500_nm": 12}, "ground_state": {"method": "r²SCAN+U", "program": "dft", "energy_above_hull_meV_per_atom": 211, "magnetic_order": "ferromagnetic"}, "notes_on_the_results": {"notes": ["The free electrons' plasma energy is 1.93 eV (1.8 across c and 2.1 along c). The plasmon is given for light polarised along c, where the crystal conducts best. With the transitions between bands, the lowest plasmon lies at 1.78 eV, where that polarisation's ε₁ rises through zero and ε₂, with the free electrons' part, is 1.1. By axis, the lowest plasmons are: 1.79 eV across c and 1.78 eV along c.", "Up to 8 eV, the mean ε₂ of the transitions between bands has a local peak of 4.4 at 3.7 eV. For light polarised along c, the ε₂ of the transitions between bands is already over 1 at 0.3 eV, the lowest energy that is looked at, so no onset is given. But it falls under 1 higher up. Counting only energies below 5 eV, it stays there longest from 1.79 eV, and that stretch ends at 2.54 eV. It is over 1 at the plasmon, so no clear window, in which it would stay under 1, opens there.", "Between 0.5 and 5 eV, a small sphere of it in water absorbs with its most prominent peak at 1.43 eV, where its cross-section for each volume is 77 μm² per μm³ and ε is −2.9 + 1.7i for the polarisation that absorbs most. The sphere's plasmon needs ε₁ near −3.5 and a small ε₂.", "The remaining notes are on the crystal's structure and ground state.", "The Fe ions lie on a symmetry axis and, by a rough count from the net moment, may have their d level partly filled. Uniform strains that split it led to no clearly lower state, but no run started from a Jahn–Teller distortion that alternates from ion to ion. So r²SCAN+U could have missed a gap that needs such a distortion, or an order of the orbitals or charges.", "The crystal comes out as a metal with its U, which suits insulators: a U favours moments, and an order of charges or orbitals that would open a gap can be missed."]}, "run_times": {"this_property": ["r²SCAN+U single point with independent-particle optics (8 atoms, 800 k-points, 400-point k-mesh for the optics, 94 bands, k·p interpolation between the k-points, spin-polarised): 3.5 min on 4 vCPUs (Intel Xeon)."]}}